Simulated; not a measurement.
{"series": "on bare Pt(111): first SiMe₃L dissociates at its bond to L; and in this step the two parts join again and leave", "what_changes": "the ligand L", "about": "These values are gathered from the members' own records, and the series may have further members that aren't given here. A pair of members is compared in the methods that have both. The methods disagree on it if two put it in opposite orders, each by more than any stated margin, and it's otherwise too close to tell if one is within that margin. Signs are counted likewise. A percentage is null where the mean size is within the margin. Agreement between methods doesn't show that they're right.", "quantities": [{"quantity": "the barrier from the lowest earlier minimum on the surface to the saddle, in eV", "methods_and_checks": ["Plane-wave PAW DFT on slabs in the DFT code, with no zero-point terms. A learned potential proposed the structures, r²SCAN+rVV10 converged them, and any other method is a single point on those. This sort of step hasn't been checked against measurements. Where 17 of our saddles' energies from the gas were set against experiments, mostly for small molecules on silicon and metals, r²SCAN+rVV10 was off by 0.38 eV on average (70% of their mean size), and too low in 16. On the same structures the error was 0.30 eV (55%) in rev-vdW-DF2, 0.28 eV (51%) in RPBE. RPBE has no dispersion term, so can put a state that dispersion binds, as it does a large adsorbed molecule, far too high. The methods' agreement is therefore also counted without it."], "members": [{"member": "Cl", "note": "Its own record lists a doubt.", "r²SCAN+rVV10": 1.5, "rev-vdW-DF2": 1.26, "RPBE": 1.08}, {"member": "F", "note": "Its own record lists a doubt.", "r²SCAN+rVV10": 0.49, "rev-vdW-DF2": 0.43, "RPBE": 0.47}], "agreement": {"margin": 0.03, "all methods but RPBE": {"on_each_member's_sign": {"agree": 2, "disagree": 0}, "on_each_pair's_order": {"agree": 1, "disagree": 0}}, "all methods": {"on_each_member's_sign": {"agree": 2, "disagree": 0}, "on_each_pair's_order": {"agree": 1, "disagree": 0}}, "rev-vdW-DF2 against r²SCAN+rVV10": {"on_each_member's_sign": {"agree": 2, "disagree": 0}, "on_each_pair's_order": {"agree": 1, "disagree": 0}, "mean_difference": -0.15, "mean_absolute_difference_as_percent_of_the_mean_size": 15.1, "mean_absolute_difference_in_changes_between_members_as_percent_of_their_mean_size": 17.8}, "RPBE against r²SCAN+rVV10": {"on_each_member's_sign": {"agree": 2, "disagree": 0}, "on_each_pair's_order": {"agree": 1, "disagree": 0}, "mean_difference": -0.22, "mean_absolute_difference_as_percent_of_the_mean_size": 22.1, "mean_absolute_difference_in_changes_between_members_as_percent_of_their_mean_size": 39.6}}}, {"quantity": "the largest rise on the whole way from the reactants to the products, any desorption included, in eV", "methods_and_checks": ["Plane-wave PAW DFT on slabs in the DFT code, with no zero-point terms. A learned potential proposed the structures, r²SCAN+rVV10 converged them, and any other method is a single point on those. This sort of step hasn't been checked against measurements. Where 17 of our saddles' energies from the gas were set against experiments, mostly for small molecules on silicon and metals, r²SCAN+rVV10 was off by 0.38 eV on average (70% of their mean size), and too low in 16. On the same structures the error was 0.30 eV (55%) in rev-vdW-DF2, 0.28 eV (51%) in RPBE. RPBE has no dispersion term, so can put a state that dispersion binds, as it does a large adsorbed molecule, far too high. The methods' agreement is therefore also counted without it."], "members": [{"member": "Cl", "note": "Its own record lists a doubt.", "r²SCAN+rVV10": 1.5, "rev-vdW-DF2": 1.26, "RPBE": 1.08}, {"member": "F", "note": "Its own record lists a doubt.", "r²SCAN+rVV10": 0.6, "rev-vdW-DF2": 0.43, "RPBE": 0.47}], "agreement": {"margin": 0.03, "all methods but RPBE": {"on_each_member's_sign": {"agree": 2, "disagree": 0}, "on_each_pair's_order": {"agree": 1, "disagree": 0}}, "all methods": {"on_each_member's_sign": {"agree": 2, "disagree": 0}, "on_each_pair's_order": {"agree": 1, "disagree": 0}}, "rev-vdW-DF2 against r²SCAN+rVV10": {"on_each_member's_sign": {"agree": 2, "disagree": 0}, "on_each_pair's_order": {"agree": 1, "disagree": 0}, "mean_difference": -0.205, "mean_absolute_difference_as_percent_of_the_mean_size": 19.5, "mean_absolute_difference_in_changes_between_members_as_percent_of_their_mean_size": 7.8}, "RPBE against r²SCAN+rVV10": {"on_each_member's_sign": {"agree": 2, "disagree": 0}, "on_each_pair's_order": {"agree": 1, "disagree": 0}, "mean_difference": -0.275, "mean_absolute_difference_as_percent_of_the_mean_size": 26.2, "mean_absolute_difference_in_changes_between_members_as_percent_of_their_mean_size": 32.2}}}, {"quantity": "the reaction energy, in eV", "methods_and_checks": ["Plane-wave PAW DFT on slabs in the DFT code, with no zero-point terms. A learned potential proposed the structures, r²SCAN+rVV10 converged them, and any other method is a single point on those. This sort of step hasn't been checked against measurements. Where 17 of our saddles' energies from the gas were set against experiments, mostly for small molecules on silicon and metals, r²SCAN+rVV10 was off by 0.38 eV on average (70% of their mean size), and too low in 16. On the same structures the error was 0.30 eV (55%) in rev-vdW-DF2, 0.28 eV (51%) in RPBE. RPBE has no dispersion term, so can put a state that dispersion binds, as it does a large adsorbed molecule, far too high. The methods' agreement is therefore also counted without it."], "members": [{"member": "Cl", "note": "Its own record lists a doubt.", "r²SCAN+rVV10": 1.49, "rev-vdW-DF2": 1.06, "RPBE": -0.49}, {"member": "F", "note": "Its own record lists a doubt.", "r²SCAN+rVV10": -0.25, "rev-vdW-DF2": -0.52, "RPBE": -1.75}], "agreement": {"margin": 0.03, "all methods but RPBE": {"on_each_member's_sign": {"agree": 2, "disagree": 0}, "on_each_pair's_order": {"agree": 1, "disagree": 0}}, "all methods": {"on_each_member's_sign": {"agree": 1, "disagree": 1}, "on_each_pair's_order": {"agree": 1, "disagree": 0}}, "rev-vdW-DF2 against r²SCAN+rVV10": {"on_each_member's_sign": {"agree": 2, "disagree": 0}, "on_each_pair's_order": {"agree": 1, "disagree": 0}, "mean_difference": -0.35, "mean_absolute_difference_as_percent_of_the_mean_size": 40.2, "mean_absolute_difference_in_changes_between_members_as_percent_of_their_mean_size": 9.2}, "RPBE against r²SCAN+rVV10": {"on_each_member's_sign": {"agree": 1, "disagree": 1}, "on_each_pair's_order": {"agree": 1, "disagree": 0}, "mean_difference": -1.74, "mean_absolute_difference_as_percent_of_the_mean_size": 200.0, "mean_absolute_difference_in_changes_between_members_as_percent_of_their_mean_size": 27.6}}}]}